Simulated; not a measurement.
{"material": "I-4 Zr₃Te(110) on Cmcm ZrSi₂(010)", "family": "joints between two conductors", "design": {"substrate": "ZrSi2", "film": "Zr3Te", "fit": 1}, "method": "One abrupt interface between two stoichiometric slabs in vacuum, at 0 K, with the film strained to the substrate. Indices are on the axes of each space group's standard setting. Each crystal was relaxed beforehand in r²SCAN+rVV10 in VASP. The learned potential PET-MAD ranked its faces and endings, and with D3 chose the arrangement, and but for magnetic metals and some other magnets set the film's thinning and inner displacements and each slab's far face, which DFT holds as they are. r²SCAN+rVV10 in our DFT code (PAW, 480 eV, dipole correction) relaxed up to 6 Å on each side of the interface, and the same atoms of each slab alone, for up to three pairs of endings. The values are those of the pair with the highest work of separation less the cost of its two cuts, which is the potential's less what the bare slabs gain in DFT.", "check_against_measurements": {"summary": "The works were compared with published values for 30 pairs. The 6 pairs of solid elements, whose values rest on estimated surface energies, were 0.27 J/m² off (root mean square), but the 24 of a metal on a carbide, nitride or boride, mostly measured as liquid drops and then raised by 28% (the median by which the solid metals' calculated surface energies exceed their liquids' measured surface tensions), were 1.3 J/m² too high on average, and their differences hardly beat predicting none (1.15 against 1.26 J/m²). The work functions of 41 faces, nearly all of elements, were 0.31 eV off, and 0.11 eV too low on average. Works between other compounds, and the distance, are unchecked. About a fifth of the library was added after this comparison: most of its magnets, ordered alloys and semimetals, every crystal of over 24 atoms, and those with Pr, Nd or a noble gas.", "properties": {"work of separation": {"bar": "missed, with an error in a change of 1.18 J/m², against a bar of 0.45 and 1.44 for predicting no change", "least_change_taken_as_resolved": "1.45 J/m²"}, "contact potential": {"bar": "missed, with an error in a change of 0.41 eV, against a bar of 0.30 and 0.82 for predicting no change", "least_change_taken_as_resolved": "0.45 eV"}}}, "warnings": ["Nothing tests how far the two crystals would react in time, or whether this interface could be grown. Other faces, endings or oxygen contents can give very different values."], "caution": "Some of these results are doubtful; see the notes after them.", "substrate": {"formula": "ZrSi2", "space_group": "Cmcm", "lattice_lengths_A": [3.682, 14.811, 3.664], "face": "(010)", "cells_in_the_ending": 1, "outer_planes_before_relaxing": "Si₂, Zr at 2.1 Å, Si at 2.9 Å", "on_the_relaxed_bare_face": "each element's outermost atom lies at a depth of 0.0 Å for Si and 2.2 Å for Zr", "bare_work_function_eV": 5.43}, "film": {"formula": "Zr3Te", "space_group": "I-4", "lattice_lengths_A": [11.365, 11.365, 5.649], "face": "(110)", "cells_in_the_ending": 1, "outer_planes_before_relaxing": "Zr, Zr₂ at 1.3 Å, Zr₂ at 1.7 Å, Zr at 3.0 Å", "on_the_relaxed_bare_face": "each element's outermost atom lies at a depth of 0.0 Å for Zr and 3.3 Å for Te", "note": "The lattice lengths are the unstrained crystal's, and the bare levels the strained film's.", "bare_work_function_eV": 3.59}, "fit": "3 cells of Zr₃Te(110) on 10 of ZrSi₂(010), with [1-1-3] along [10-3], in 134.9 Å² and 216 atoms; the film is strained by +2.1% and −2.9% in the plane and +0.4% along its normal", "values": {"work_of_separation_J_per_m2": 4.79, "shortest_distance_across_A": 2.59, "contact_potential_eV": -1.85}, "standard_errors": {}, "definitions": {"work_of_separation_J_per_m2": "The energy to part the interface into two relaxed slabs, with the film still strained.", "shortest_distance_across_A": "The shortest distance between an atom of the substrate and one of the film.", "contact_potential_eV": "The film's work function less the substrate's, on the bare faces that join."}, "search": ["the learned potential PET-MAD, with D3's dispersion, relaxed 72 placings of 9 pairs of endings, and has a work of separation of 5.02 J/m² for this one", "ZrSi₂ ends, before relaxing and in one cell of its face, in Si₂, Zr at 2.1 Å, Si at 2.9 Å", "Zr₃Te ends, before relaxing and in one cell of its face, in Zr, Zr₂ at 1.3 Å, Zr₂ at 1.7 Å, Zr at 3.0 Å"], "other_endings": ["in the same DFT with ZrSi₂ ending in Si, Zr at 0.8 Å, Si₂ at 2.9 Å, which ranks 0.93 J/m² behind: contact potential −0.68 eV and work of separation 3.74 J/m², with a bare work function of 4.27 eV for ZrSi₂ and Zr–Si nearest across (its joined cell's furthest atom, of Si, moved 1.86 Å; less sure, for a rearranged joined cell and the start of a reaction or of mixing)", "in the same DFT with Zr₃Te ending in Zr₂, ZrTe at 0.6 Å, Te at 1.2 Å, Zr at 1.8 Å, which ranks 1.21 J/m² behind: contact potential −2.18 eV and work of separation 3.54 J/m², with a bare work function of 3.26 eV for Zr₃Te and Zr–Si nearest across (its joined cell's furthest atom, of Te, moved 0.86 Å)"], "bonding": "shortest distance across 2.59 Å (Zr–Si, the film's atom first); contacts within 1.17 times their covalent radii and 0.7 Å of both atoms' shortest: Zr–Si 50.4 per nm² at 2.59–3.20 Å, Zr–Zr 0.7 per nm² at 3.35 Å", "structure": {"cell_A": [[-10.991, 3.682, 0.0], [-3.664, -11.046, 0.0], [0.0, 0.0, 43.2]], "symbols": "Zr Si Si Zr Si Si Zr Si Si Zr Si Si Zr Si Si Zr Si Si Zr Si Si Zr Si Si Zr Si Si Zr Si Si Zr Si Si Zr Si Si Zr Si Si Zr Si Si Zr Si Si Zr Si Si Zr Si Si Zr Si Si Zr Si Si Zr Si Si Zr Si Si Zr Si Si Zr Si Si Zr Si Si Zr Si Si Zr Si Si Zr Si Si Zr Si Si Zr Si Si Zr Si Si Zr Si Si Zr Si Si Zr Si Si Zr Si Si Zr Si Si Zr Si Si Zr Si Si Zr Si Si Zr Si Si Zr Si Si Te Te Zr Zr Zr Zr Zr Zr Te Te Zr Zr Zr Zr Zr Zr Te Te Zr Zr Zr Zr Zr Zr Te Te Zr Zr Zr Zr Zr Zr Te Te Zr Zr Zr Zr Zr Zr Te Te Zr Zr Zr Zr Zr Zr Te Te Zr Zr Zr Zr Zr Zr Te Te Zr Zr Zr Zr Zr Zr Te Te Zr Zr Zr Zr Zr Zr Te Te Zr Zr Zr Zr Zr Zr Te Te Zr Zr Zr Zr Zr Zr Te Te Zr Zr Zr Zr Zr Zr", "substrate_atoms": 120, "positions_from_the_learned_potential_A": [[-8.25, -7.37, 7.04], [-10.08, -5.53, 7.37], [-8.24, -5.52, 9.06], [-10.08, -7.37, 9.97], [-10.07, -5.52, 12.08], [-8.24, -7.36, 12.08], [-8.24, -5.52, 14.22], [-10.07, -7.36, 15.01], [-8.23, -3.62, 16.58], [-10.01, -5.53, 17.28], [-9.95, -3.4, 19.55], [-6.15, -5.94, 20.11], [-8.25, -3.68, 7.04], [-10.08, -1.84, 7.37], [-8.24, -1.84, 9.06], [-10.08, -3.68, 9.97], [-10.07, -1.84, 12.08], [-8.24, -3.68, 12.08], [-8.24, -1.84, 14.22], [-10.07, -3.68, 15.01], [-8.26, -0.04, 16.61], [-10.09, -1.85, 17.31], [-8.48, -1.22, 19.65], [-7.36, -3.48, 19.84], [-8.25, -0.0, 7.04], [-10.08, 1.84, 7.37], [-8.24, 1.84, 9.06], [-10.08, -0.0, 9.97], [-10.07, 1.84, 12.08], [-8.24, 0.0, 12.08], [-8.24, 1.84, 14.22], [-10.07, 0.0, 15.01], [-11.92, -7.34, 16.43], [-10.17, 1.82, 17.24], [-12.27, -7.76, 18.75], [-7.31, 1.1, 19.82], [-4.58, -7.37, 7.04], [-6.41, -5.53, 7.37], [-4.58, -5.52, 9.06], [-6.41, -7.37, 9.97], [-6.41, -5.52, 12.08], [-4.58, -7.36, 12.08], [-4.58, -5.52, 14.22], [-6.41, -7.36, 15.01], [-4.6, -3.67, 16.57], [-6.48, -5.45, 17.4], [-5.0, -3.69, 20.02], [-4.55, -6.93, 18.62], [-4.58, -3.68, 7.04], [-6.41, -1.84, 7.37], [-4.58, -1.84, 9.06], [-6.41, -3.68, 9.97], [-6.41, -1.84, 12.08], [-4.58, -3.68, 12.08], [-4.58, -1.84, 14.22], [-6.41, -3.68, 15.01], [-4.58, 0.0, 16.57], [-6.39, -1.84, 17.6], [-5.0, 0.79, 19.19], [-4.12, -1.6, 19.31], [-4.58, -0.0, 7.04], [-6.41, 1.84, 7.37], [-8.24, -9.21, 9.06], [-6.41, -0.0, 9.97], [-6.41, 1.84, 12.08], [-4.58, 0.0, 12.08], [-8.24, -9.21, 14.22], [-6.41, 0.0, 15.01], [-8.21, -7.4, 16.6], [-6.52, 1.83, 17.22], [-9.95, -7.72, 19.38], [-7.49, -8.09, 19.83], [-11.91, -3.68, 7.04], [-2.75, -5.53, 7.37], [-11.91, -1.84, 9.06], [-2.75, -7.37, 9.97], [-2.75, -5.52, 12.08], [-11.91, -3.68, 12.08], [-11.91, -1.84, 14.22], [-2.75, -7.36, 15.01], [-11.89, -0.05, 16.55], [-2.72, -5.53, 17.26], [-2.77, -3.79, 19.27], [-12.35, -3.17, 19.15], [-11.91, -0.0, 7.04], [-2.75, -1.84, 7.37], [-0.92, -1.84, 9.06], [-2.75, -3.68, 9.97], [-2.75, -1.84, 12.08], [-11.91, 0.0, 12.08], [-0.92, -1.84, 14.22], [-2.75, -3.68, 15.01], [-0.91, 0.08, 16.58], [-2.68, -1.84, 17.17], [-1.3, -1.87, 19.57], [-9.82, 1.59, 19.97], [-0.92, -0.0, 7.04], [-6.41, -9.21, 7.37], [-4.58, -9.21, 9.06], [-2.75, -0.0, 9.97], [-6.41, -9.21, 12.08], [-0.92, 0.0, 12.08], [-4.58, -9.21, 14.22], [-2.75, 0.0, 15.01], [-4.59, -7.39, 16.41], [-6.39, -9.17, 17.54], [-5.07, -8.43, 20.23], [-3.71, -10.74, 19.87], [-11.91, -7.37, 7.04], [-13.74, -5.53, 7.37], [-11.91, -5.52, 9.06], [-13.74, -7.37, 9.97], [-13.74, -5.52, 12.08], [-11.91, -7.36, 12.08], [-11.91, -5.52, 14.22], [-13.74, -7.36, 15.01], [-11.89, -3.71, 16.53], [-13.64, -5.55, 17.47], [-13.58, -4.97, 20.15], [-11.38, -5.53, 19.52], [-9.82, 1.7, 36.16], [-11.46, -5.7, 35.6], [-8.23, -0.56, 35.19], [-2.41, -7.25, 34.84], [-9.93, -3.4, 34.59], [-11.82, -1.12, 33.21], [-9.6, 1.4, 33.11], [-12.57, -5.99, 32.78], [-9.03, -1.4, 32.57], [-2.39, -7.0, 31.99], [-10.41, -3.7, 31.48], [-7.34, -2.02, 30.24], [-10.29, -0.16, 30.14], [-1.97, -5.19, 29.81], [-13.24, -4.99, 29.68], [-10.08, -3.53, 28.48], [-8.63, -0.92, 27.91], [-12.72, -3.24, 27.35], [-9.37, 1.76, 27.21], [-12.18, -6.03, 26.9], [-11.32, -0.8, 26.73], [-10.67, -3.52, 25.11], [-8.45, -1.07, 25.03], [-2.86, -7.23, 24.61], [-10.27, 1.02, 24.52], [-12.17, -5.79, 23.93], [-11.64, -1.22, 23.29], [-8.65, 0.38, 22.06], [-8.95, -2.69, 22.06], [-11.67, -3.93, 21.76], [-3.43, -6.03, 20.97], [-11.23, -0.86, 20.23], [-4.94, -8.12, 36.16], [-2.91, -4.47, 35.6], [-14.33, -6.7, 35.19], [-4.85, -2.34, 34.84], [-1.38, -2.17, 34.59], [-3.27, 0.11, 33.21], [-4.71, -8.42, 33.11], [-4.02, -4.76, 32.78], [-0.48, -0.17, 32.57], [-4.83, -2.09, 31.99], [-1.86, -2.48, 31.48], [-9.78, 2.89, 30.24], [-5.4, -9.98, 30.14], [-4.42, -0.28, 29.81], [-4.69, -3.77, 29.68], [-1.53, -2.3, 28.48], [-3.74, -10.74, 27.91], [-4.17, -2.02, 27.35], [-4.48, -8.05, 27.21], [-3.63, -4.81, 26.9], [-2.77, 0.43, 26.73], [-2.1, -2.37, 25.12], [-14.5, -7.24, 25.04], [-5.27, -2.37, 24.63], [-5.4, -8.78, 24.64], [-3.63, -4.62, 23.83], [-3.1, -0.04, 23.5], [-3.78, -9.39, 22.34], [-11.38, 2.28, 22.12], [-3.11, -2.69, 21.77], [-5.99, -1.21, 21.1], [-2.76, 0.38, 20.6], [-7.38, -3.21, 36.16], [-5.36, 0.44, 35.6], [-5.79, -5.47, 35.19], [-10.95, -8.48, 34.84], [-7.49, -8.31, 34.59], [-9.38, -6.03, 33.21], [-7.15, -3.51, 33.11], [-6.46, 0.15, 32.78], [-6.58, -6.31, 32.57], [-10.93, -8.22, 31.99], [-7.97, -8.61, 31.48], [-4.9, -6.93, 30.24], [-7.84, -5.07, 30.14], [-10.52, -6.41, 29.81], [-7.13, 1.14, 29.68], [-7.63, -8.44, 28.48], [-6.19, -5.83, 27.91], [-10.28, -8.15, 27.35], [-6.93, -3.14, 27.21], [-6.07, 0.1, 26.9], [-8.87, -5.71, 26.73], [-8.24, -8.51, 25.12], [-5.98, -5.96, 25.05], [-7.73, 2.53, 24.59], [-7.86, -3.84, 24.57], [-6.12, 0.24, 23.83], [-9.22, -6.15, 23.49], [-6.19, -4.37, 22.26], [-6.54, -7.53, 22.31], [-9.24, -8.89, 21.8], [-12.06, -7.38, 21.42], [-8.82, -5.7, 20.57]], "relaxed_positions_A": [[-8.25, -7.37, 7.04], [-10.08, -5.53, 7.37], [-8.24, -5.52, 9.06], [-10.08, -7.37, 9.97], [-10.07, -5.52, 12.08], [-8.24, -7.36, 12.08], [-8.24, -5.52, 14.22], [-10.07, -7.36, 15.01], [-8.23, -3.64, 16.61], [-10.03, -5.51, 17.28], [-9.96, -3.4, 19.58], [-6.12, -5.89, 20.16], [-8.25, -3.68, 7.04], [-10.08, -1.84, 7.37], [-8.24, -1.84, 9.06], [-10.08, -3.68, 9.97], [-10.07, -1.84, 12.08], [-8.24, -3.68, 12.08], [-8.24, -1.84, 14.22], [-10.07, -3.68, 15.01], [-8.26, -0.04, 16.6], [-10.08, -1.85, 17.31], [-8.47, -1.22, 19.68], [-7.34, -3.49, 19.84], [-8.25, -0.0, 7.04], [-10.08, 1.84, 7.37], [-8.24, 1.84, 9.06], [-10.08, -0.0, 9.97], [-10.07, 1.84, 12.08], [-8.24, 0.0, 12.08], [-8.24, 1.84, 14.22], [-10.07, 0.0, 15.01], [-11.93, -7.34, 16.44], [-10.14, 1.83, 17.23], [-12.25, -7.79, 18.79], [-7.27, 1.1, 19.88], [-4.58, -7.37, 7.04], [-6.41, -5.53, 7.37], [-4.58, -5.52, 9.06], [-6.41, -7.37, 9.97], [-6.41, -5.52, 12.08], [-4.58, -7.36, 12.08], [-4.58, -5.52, 14.22], [-6.41, -7.36, 15.01], [-4.61, -3.67, 16.58], [-6.47, -5.49, 17.43], [-4.98, -3.65, 20.1], [-4.46, -6.87, 18.72], [-4.58, -3.68, 7.04], [-6.41, -1.84, 7.37], [-4.58, -1.84, 9.06], [-6.41, -3.68, 9.97], [-6.41, -1.84, 12.08], [-4.58, -3.68, 12.08], [-4.58, -1.84, 14.22], [-6.41, -3.68, 15.01], [-4.58, -0.0, 16.59], [-6.4, -1.85, 17.61], [-4.97, 0.89, 19.25], [-4.12, -1.55, 19.33], [-4.58, -0.0, 7.04], [-6.41, 1.84, 7.37], [-8.24, -9.21, 9.06], [-6.41, -0.0, 9.97], [-6.41, 1.84, 12.08], [-4.58, 0.0, 12.08], [-8.24, -9.21, 14.22], [-6.41, 0.0, 15.01], [-8.23, -7.37, 16.62], [-6.51, 1.84, 17.23], [-9.9, -7.7, 19.4], [-7.46, -8.04, 19.86], [-11.91, -3.68, 7.04], [-2.75, -5.53, 7.37], [-11.91, -1.84, 9.06], [-2.75, -7.37, 9.97], [-2.75, -5.52, 12.08], [-11.91, -3.68, 12.08], [-11.91, -1.84, 14.22], [-2.75, -7.36, 15.01], [-11.89, -0.03, 16.56], [-2.72, -5.54, 17.24], [-2.79, -3.79, 19.28], [-12.37, -3.1, 19.19], [-11.91, -0.0, 7.04], [-2.75, -1.84, 7.37], [-0.92, -1.84, 9.06], [-2.75, -3.68, 9.97], [-2.75, -1.84, 12.08], [-11.91, 0.0, 12.08], [-0.92, -1.84, 14.22], [-2.75, -3.68, 15.01], [-0.92, 0.08, 16.62], [-2.69, -1.84, 17.19], [-1.33, -1.83, 19.62], [-9.83, 1.62, 20.03], [-0.92, -0.0, 7.04], [-6.41, -9.21, 7.37], [-4.58, -9.21, 9.06], [-2.75, -0.0, 9.97], [-6.41, -9.21, 12.08], [-0.92, 0.0, 12.08], [-4.58, -9.21, 14.22], [-2.75, 0.0, 15.01], [-4.58, -7.4, 16.46], [-6.42, -9.14, 17.51], [-5.07, -8.42, 20.28], [-3.75, -10.69, 19.9], [-11.91, -7.37, 7.04], [-13.74, -5.53, 7.37], [-11.91, -5.52, 9.06], [-13.74, -7.37, 9.97], [-13.74, -5.52, 12.08], [-11.91, -7.36, 12.08], [-11.91, -5.52, 14.22], [-13.74, -7.36, 15.01], [-11.89, -3.69, 16.53], [-13.64, -5.55, 17.47], [-13.57, -4.94, 20.18], [-11.37, -5.53, 19.54], [-9.87, 1.69, 36.23], [-11.51, -5.71, 35.66], [-8.28, -0.58, 35.26], [-2.45, -7.27, 34.9], [-9.97, -3.42, 34.66], [-11.87, -1.14, 33.27], [-9.64, 1.38, 33.17], [-12.62, -6.01, 32.85], [-9.07, -1.42, 32.63], [-2.43, -7.02, 32.05], [-10.46, -3.72, 31.54], [-7.39, -2.04, 30.31], [-10.33, -0.18, 30.21], [-2.02, -5.2, 29.87], [-13.28, -5.01, 29.75], [-10.12, -3.55, 28.55], [-8.67, -0.94, 27.97], [-12.76, -3.26, 27.42], [-9.42, 1.75, 27.28], [-12.22, -6.05, 26.97], [-11.36, -0.82, 26.8], [-10.66, -3.51, 25.19], [-8.43, -1.07, 25.07], [-2.82, -7.22, 24.68], [-10.26, 1.02, 24.57], [-12.14, -5.79, 23.98], [-11.66, -1.22, 23.37], [-8.65, 0.4, 22.1], [-8.94, -2.67, 22.1], [-11.67, -3.93, 21.79], [-3.4, -5.98, 21.1], [-11.23, -0.81, 20.29], [-4.99, -8.13, 36.23], [-2.96, -4.49, 35.66], [-14.38, -6.72, 35.26], [-4.89, -2.36, 34.9], [-1.43, -2.19, 34.66], [-3.32, 0.09, 33.27], [-4.76, -8.43, 33.17], [-4.07, -4.78, 32.85], [-0.52, -0.19, 32.63], [-4.87, -2.11, 32.05], [-1.91, -2.49, 31.54], [-9.83, 2.87, 30.31], [-5.45, -10.0, 30.21], [-4.46, -0.29, 29.87], [-4.74, -3.78, 29.75], [-1.57, -2.32, 28.55], [-3.79, -10.76, 27.97], [-4.22, -2.03, 27.42], [-4.53, -8.07, 27.28], [-3.68, -4.83, 26.97], [-2.81, 0.41, 26.8], [-2.09, -2.35, 25.18], [-14.49, -7.22, 25.09], [-5.24, -2.36, 24.7], [-5.39, -8.78, 24.68], [-3.63, -4.61, 23.89], [-3.11, -0.03, 23.55], [-3.76, -9.36, 22.37], [-11.36, 2.28, 22.2], [-3.08, -2.68, 21.83], [-5.97, -1.22, 21.19], [-2.76, 0.38, 20.63], [-7.43, -3.22, 36.23], [-5.4, 0.42, 35.66], [-5.83, -5.49, 35.26], [-11.0, -8.5, 34.9], [-7.53, -8.33, 34.66], [-9.43, -6.05, 33.27], [-7.2, -3.52, 33.17], [-6.51, 0.13, 32.85], [-6.63, -6.33, 32.63], [-10.98, -8.24, 32.05], [-8.01, -8.63, 31.54], [-4.94, -6.95, 30.31], [-7.89, -5.09, 30.21], [-10.57, -6.43, 29.87], [-7.18, 1.13, 29.75], [-7.68, -8.46, 28.55], [-6.23, -5.85, 27.97], [-10.32, -8.17, 27.42], [-6.97, -3.16, 27.28], [-6.12, 0.08, 26.97], [-8.92, -5.73, 26.8], [-8.23, -8.48, 25.21], [-5.97, -5.95, 25.11], [-7.71, 2.54, 24.64], [-7.85, -3.84, 24.62], [-6.09, 0.25, 23.91], [-9.21, -6.16, 23.54], [-6.19, -4.34, 22.31], [-6.5, -7.49, 22.36], [-9.22, -8.9, 21.85], [-12.01, -7.37, 21.46], [-8.81, -5.67, 20.63]], "largest_force_eV_per_A": 0.04}, "notes_on_the_results": {"warnings": ["The joined cell has rearranged, moving an atom of Si in ZrSi₂ by 2.3 Å, and another search could end elsewhere."]}, "run_times": ["structure search with the learned potential PET-MAD and D3 (216 atoms): 1,412 s on 16 vCPUs (AMD EPYC).", "r²SCAN+rVV10 relaxation of a slab in our DFT code, 7 runs (96 to 216 atoms): 67 to 701 s each on 16 vCPUs (AMD EPYC, Intel Xeon).", "r²SCAN+rVV10 single point of a slab in our DFT code, 3 runs (216 atoms): 442 to 528 s each on 60 vCPUs (Intel Xeon).", "r²SCAN+rVV10 single point of a slab in our DFT code, 4 runs (96 to 120 atoms): 77 to 471 s each on 16 vCPUs (AMD EPYC, Intel Xeon)."]}